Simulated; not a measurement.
{"formula": "ICl", "space_group": "P2_1/c", "property": "band gap", "method": {"name": "HSE06, without phonons or spin–orbit coupling, but for the values that name the coupling", "program": "dft", "known_error": "In our tests on 150 semiconductors to which it gave 1 to 4 eV, HSE06 missed the measured gap by 0.3 eV on average, and was up to about 1 eV too narrow in ionic ones."}, "notes": ["HSE06's band edges were sought on its k-mesh, at points where the ground state's bands lie at or near their edges, and where its own levels pointed to a narrower gap. So a place that symmetry doesn't fix is usually taken from those bands, and is only rough.", "The change that spin–orbit coupling makes to the gap is from HSE06 made self-consistent with it.", "In our tests on 16 gaps under 4 eV, HSE06 with the coupling was 0.2 eV narrower than measured on average, and it can be 1 eV narrower in an ionic crystal.", "Coordinates of k are in the reciprocal axes of the conventional cell."], "caution": "The crystal's structure or ground state is in some doubt; see the notes after the results.", "structure": {"cell": {"a": 11.873, "b": 4.282, "c": 11.72, "beta": 116.43}, "sites": [["I", "4e", 0.1859, 0.1255, 0.1104], ["I", "4e", 0.2933, 0.6259, 0.8667], ["Cl", "4e", 0.091, 0.1452, 0.3835], ["Cl", "4e", 0.4679, 0.6461, 0.3455]], "relaxed_in": "r²SCAN+rVV10", "starting_structure": "a measured one from the Crystallography Open Database"}, "values": {"band_gap_eV": 2.69, "gap_type": "indirect", "valence_top_at": "near k = (0.11, 0, 0.26)", "conduction_bottom_at": "near k = (0.4, 0, −0.54)", "least_direct_gap_eV": 2.78, "least_direct_gap_at": "near k = (0.26, 0, −0.5)", "band_gap_with_spin_orbit_eV": 2.59, "least_direct_gap_with_spin_orbit_eV": 2.66}, "ground_state": {"method": "r²SCAN+rVV10", "program": "dft", "energy_above_hull_meV_per_atom": 0, "band_gap_eV": 1.91, "band_gap_with_spin_orbit_eV": 1.84, "magnetic_order": "none"}, "notes_on_the_results": {"notes": ["At their nearest, the two edges' k-points lie 0.25 Å⁻¹ apart.", "The remaining notes are on the crystal's structure and ground state.", "Its volume ends 7% smaller than in the measured structure from which it began. The calculation leaves out thermal and zero-point expansion.", "Only estimates put some other structures of this formula higher, so one may still be lower. They rest partly on a stored DFT result in the DFT code's r²SCAN+D3, shifted by a fit to the scale of the DFT code's r²SCAN+rVV10, and partly on a structure that a learned potential relaxed, and DFT didn't."]}, "run_times": {"this_property": ["HSE06 single point with band energies (16 atoms, 20 k-points, bands at 7 k-points): 33 s on 32 vCPUs (AMD EPYC).", "HSE06 single point with band energies (16 atoms, 12 k-points, bands at 3 k-points): 26 s on 16 vCPUs (AMD EPYC).", "HSE06+SOC single point with band energies (16 atoms, 12 k-points, bands at 3 k-points): 78 s on 32 vCPUs (AMD EPYC).", "Together these used 66 vCPU-minutes."]}}